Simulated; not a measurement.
{"subject": "Segregation of C as an interstitial to the (114)[1-10] symmetric tilt boundary of WSi2 (C11b)", "series": ["Guests as interstitials at the (114)[1-10] symmetric tilt boundary of WSi2 (C11b), in which the guest changes", "C as an interstitial at the grain boundaries of WSi2 (C11b), in which the boundary changes"], "method": "Plane-wave PAW r²SCAN, at a cutoff of 390 eV, with no spin–orbit coupling, zero-point energy or entropy. The periodic cell has 144 sites and one guest for every 0.82 nm² of the boundary, 9.1 Å from its images. Its size is fixed, and its second boundary, whose atoms are held, is 12.0 Å away. The learned potential PET-MAD proposed forms at the boundary from 66 starts. r²SCAN relaxed 6 of those forms, mostly the likeliest to be lowest. The perfect crystal, in a cell of 81 sites, was searched likewise. The potential also started the guest on the host's sites, with that atom pushed into a hole or onto the face, and in further holes. Forms that DFT found lower from those are included. Throughout, the perfect crystal included, the guest is an added atom. It may prefer another sort of site, which isn't compared here. A guest beside a vacancy wasn't tried, and a large one may lie lower there. Relaxations ran to 0.015 eV/Å, looser than the program's default, on 4 k-points with a Gaussian smearing of 0.25 eV. Each energy is a single point on 29 k-points, at a smearing of 0.15 eV, with a search for lower electronic states, extrapolated to no smearing. In those the program solves a few k-points and interpolates to the rest, which isn't its default, and the search's trials take a coarser mesh. The other cells' meshes are about as dense. The other methods are such single points on r²SCAN's lowest structures, scaled to their own volume of WSi2: PBEsol (390 eV, lengths × 0.9988) and RPBE (390 eV, lengths × 1.011). Neighbours are an element's atoms up to 1.25 times as far as its nearest. A segregation energy is a form's energy less that of the guest's lowest form in the perfect crystal, so a negative one means that the boundary binds it. The perfect crystal's two low forms were also relaxed in r²SCAN in a cell of 432 sites, where that method puts the other one lower. That changes its lowest energy by -0.09 eV in r²SCAN, -0.08 eV in PBEsol and -0.11 eV in RPBE, and the segregation energies count from there. Whether the guest would dissolve or precipitate isn't tested.", "known_errors": "In our tests on 6 cases in conducting compounds, twice the area moved the lowest segregation energy by 0.03 eV on average (3% of the mean size, and at most 0.05 eV), and the change in the work of separation by 0.02 eV on average (2% of the mean size, and at most 0.03 eV). Harder searches on other potentials found a form over 0.05 eV lower, in the bulk or at the boundary, in 1 of 20 random cases, and on the faces in 1 of 20. The wider cells were of NiAl, RuAl and TiN, the searches were in those, ZrN and TaN, and neither had a silicide or an antisite. An added guest in a conducting compound has many forms. In MoSi2 and WSi2 a defect's energy can converge slowly with the cell's size. So a weak binding's sign may differ at a lower coverage. ", "lab_check": "Too few measurements could be compared to pass or fail our segregation energies in conducting compounds. Against the only one, a loosely measured free energy in NiAl, r²SCAN bound the guest too strongly, by 438% of the measured size.", "clean_boundary": {"method": "r²SCAN", "crystal": "C11b", "disorientation_deg": 81.48, "energy_J_m2": 2.038, "excess_volume_A": 0.17, "work_of_separation_J_m2": 3.56, "roomiest_hole_radius_A": 2.04, "roomiest_hole_radius_in_the_bulk_A": 1.74, "repeat_in_coincidence_cells": 1, "found_by": "A search of 1,028 trials on interatomic potentials, ranked by the learned PET-MAD, varied the grains' slide, the boundary's number of atoms and its repeat, at the crystal's composition. r²SCAN relaxed the lowest candidates, and this is the lowest of those that ended soundly, or the simplest that ties with it. Another form lies within 3% of its energy."}, "in_the_perfect_crystal": [{"form": "interstitial", "r²SCAN": {"nearest_site_of_the_clean_cell_A": 1.63, "guest_to_neighbours_A": {"Si": [1.83, 1.83, 1.95], "W": [2.01, 2.19]}, "guest_Voronoi_volume_A3": 8.4, "largest_move_of_the_host_A": 0.24, "guest_Bader_charge_e": -2.63}}, {"form": "interstitial", "r²SCAN": {"nearest_site_of_the_clean_cell_A": 1.61, "guest_to_neighbours_A": {"W": [1.89, 1.89], "Si": [2.12, 2.12, 2.12, 2.12]}, "guest_Voronoi_volume_A3": 8.6, "largest_move_of_the_host_A": 0.28, "guest_Bader_charge_e": -2.21, "above_the_lowest_eV": 0.1}}], "at_the_boundary": [{"form": "interstitial, 0.3 Å from the plane", "such_places_per_nm2": 3.68, "r²SCAN": {"nearest_site_of_the_clean_cell_A": 1.67, "guest_to_neighbours_A": {"Si": [1.86, 1.91, 1.93], "W": [2.21, 2.28]}, "guest_Voronoi_volume_A3": 9.6, "largest_move_of_the_host_A": 0.26, "guest_Bader_charge_e": -2.44, "segregation_energy_eV": -2.94}}, {"form": "interstitial, 0.2 Å from the plane", "such_places_per_nm2": 3.68, "r²SCAN": {"nearest_site_of_the_clean_cell_A": 1.79, "guest_to_neighbours_A": {"W": [1.93, 1.97], "Si": [2.01, 2.09]}, "guest_Voronoi_volume_A3": 9.8, "largest_move_of_the_host_A": 0.23, "guest_Bader_charge_e": -1.79, "segregation_energy_eV": -2.31}}, {"form": "interstitial, 0.5 Å from the plane", "such_places_per_nm2": 3.68, "r²SCAN": {"nearest_site_of_the_clean_cell_A": 1.7, "guest_to_neighbours_A": {"Si": [1.87, 1.91], "W": [2.02, 2.2, 2.22]}, "guest_Voronoi_volume_A3": 9.9, "largest_move_of_the_host_A": 0.4, "guest_Bader_charge_e": -2.21, "segregation_energy_eV": -2.31}}, {"form": "interstitial, 0.7 Å from the plane", "such_places_per_nm2": 3.68, "r²SCAN": {"nearest_site_of_the_clean_cell_A": 1.43, "guest_to_neighbours_A": {"Si": [1.82, 1.86, 1.93], "W": [2.08, 2.45]}, "guest_Voronoi_volume_A3": 10.1, "largest_move_of_the_host_A": 0.43, "guest_Bader_charge_e": -2.51, "segregation_energy_eV": -2.15}}, {"form": "interstitial, 1.7 Å from the plane", "such_places_per_nm2": 3.68, "r²SCAN": {"nearest_site_of_the_clean_cell_A": 1.57, "guest_to_neighbours_A": {"Si": [1.85, 1.87, 1.95, 2.0], "W": [2.18, 2.31]}, "guest_Voronoi_volume_A3": 8.3, "largest_move_of_the_host_A": 0.3, "guest_Bader_charge_e": -2.88, "segregation_energy_eV": -1.82}}], "lowest_form": {"segregation_energy_eV": {"r²SCAN": -2.94, "PBEsol": -2.73, "RPBE": -2.53}, "agreement": "The methods agree on the sign. In r²SCAN, PBEsol and RPBE the boundary binds the guest. They span 0.41 eV, or 14% of the largest."}, "cohesion": {"method": "The cell is parted at the weakest cut that was found for the clean boundary (others may be as weak) by 13 Å of vacuum, with a dipole correction, and relaxed. The change in the work of separation is the guest's energy on the faces less that in its lowest form at the boundary (Rice and Wang's measure), so a positive one strengthens it and a negative one embrittles it. This is ideal brittle parting, with no plasticity, and it matters only as far as the guest gathers there. r²SCAN relaxed 4 of the potential's forms on the faces.", "lab_check": "Too few measurements could be compared to pass or fail our changes to cohesion in conducting compounds. r²SCAN had the right sign for 0 of 2 guests that mechanical tests find to strengthen NiAl's boundaries, or for 2 of 2 with the guest left where the cut finds it. No other compound was checked.", "with_the_guest_in_its_lowest_form_on_or_just_under_either_face": {"form": "added, 0.7 Å beneath the outermost plane of a face that ends in Si, though open to the vacuum, near a site of Si, whose atom it has pushed out", "r²SCAN": {"site_without_the_guest": {"neighbours": "1 Si at a mean 2.32 Å and 3 W at a mean 2.58 Å"}, "guest_to_the_pushed_atom_A": 3.73, "guest_off_that_site_A": 0.75, "guest_to_neighbours_A": {"Si": [1.86], "W": [2.12, 2.13, 2.15]}, "largest_move_of_the_host_but_for_the_pushed_atom_A": 0.46, "guest_Bader_charge_e": -1.81, "change_in_work_function_eV": 0.13, "segregation_energy_eV": -4.78}, "change_in_work_of_separation_eV_per_guest": {"r²SCAN": -1.84, "PBEsol": -1.91, "RPBE": -1.78}, "at_this_coverage": {"r²SCAN": {"J_m2": -0.36, "percent_of_the_clean_work": -10.1}}, "agreement": "The methods agree on the sign. In r²SCAN, PBEsol and RPBE it lowers the work of separation of the boundary. They span 0.13 eV, or 7% of the largest."}, "with_the_guest_left_where_that_cut_finds_it": {"form": "added, 0.7 Å beneath the outermost plane of a face that ends in Si, though open to the vacuum", "r²SCAN": {"guest_to_neighbours_A": {"Si": [1.81, 1.85], "W": [2.11, 2.16]}, "largest_move_of_the_host_A": 0.39, "guest_Bader_charge_e": -2.16, "change_in_work_function_eV": -0.06, "segregation_energy_eV": -4.47}, "change_in_work_of_separation_eV_per_guest": {"r²SCAN": -1.53, "PBEsol": -1.44, "RPBE": -1.49}, "at_this_coverage": {"r²SCAN": {"J_m2": -0.3, "percent_of_the_clean_work": -8.4}}, "agreement": "The methods agree on the sign. In r²SCAN, PBEsol and RPBE it lowers the work of this parting, which isn't the easiest. They span 0.09 eV, or 6% of the largest."}}, "structure": {"about": "The lowest form at the boundary, relaxed in r²SCAN, in Å, from the guest outwards. The boundary is normal to z.", "cell": [[6.813, -5.988, 0.0], [6.813, 5.988, 0.0], [0.0, 0.0, 24.01]], "atoms": "C 0.00 0.00 0.00; Si -0.24 1.07 1.50; Si 1.79 0.00 0.66; Si 0.08 -1.91 -0.26; W 0.46 -0.12 -2.15; W -1.57 1.47 -0.77; Si -1.92 -1.08 -1.32; Si -0.15 -1.77 2.08; Si 0.59 2.44 -1.57; Si -3.00 -0.07 0.52; Si 2.74 -0.98 -1.26; W 2.90 1.60 -0.77; W 2.22 -2.47 0.96; W -2.34 -2.51 0.95; W -0.04 3.53 0.94; W 2.08 1.76 2.47; Si -1.78 0.70 -3.19; Si 2.12 -0.82 2.95; Si 0.52 -2.71 -2.68; Si -2.42 -0.81 2.91; W -2.48 1.75 2.42; W -0.17 0.03 3.88; Si 2.76 0.71 -3.18; Si -1.70 -3.65 -1.57; Si -0.17 2.63 3.44; Si -2.14 3.90 -0.36; Si 0.51 1.56 -4.16; W 0.59 -4.39 -0.73; W -1.75 -1.88 -3.69; Si -1.74 3.23 -2.71; Si 4.27 0.99 1.43; W -4.08 -0.15 -2.20; Si 0.50 -1.04 -4.67; Si -4.42 -1.98 -0.34; Si -4.00 2.37 -1.53; W -0.23 -4.26 2.45; W 2.76 -1.87 -3.66; Si 2.80 3.25 -2.74; Si 4.41 -1.69 2.00; Si -0.18 -2.57 4.44; Si -4.83 1.01 1.43; Si 0.47 5.05 -1.28; Si 2.09 -3.39 3.41; Si -4.68 -1.72 2.03; Si 2.10 0.88 4.89; Si -2.44 -3.39 3.42; W 5.00 -0.18 -2.21; Si -2.44 0.88 4.86; W 0.51 4.12 -3.66; W 4.37 0.02 3.91; Si -1.77 -0.17 -5.66; W -1.77 2.40 -5.15; Si -0.15 5.18 2.93; Si 2.10 3.45 4.44; Si -4.05 1.57 -4.14; W 2.09 -1.69 5.40; W -4.71 0.04 3.90; Si -2.45 3.44 4.42; Si 6.10 -0.07 0.52; Si -0.18 1.74 5.89; Si 0.47 -5.26 -3.17; W -2.45 -1.69 5.39; Si -4.04 -1.01 -4.64; Si 2.78 -0.17 -5.65; W 0.50 -3.58 -5.16; W 2.77 2.40 -5.16; Si -0.18 -0.84 6.37; W 0.51 0.68 -6.62; Si 5.04 1.55 -4.15; W -0.18 4.30 5.40; Si 5.04 -1.02 -4.63; Si 0.50 3.25 -6.13; Si -1.77 -2.75 -6.14; Si -0.17 -5.11 4.88; Si 2.77 -2.74 -6.12; Si 0.50 -1.89 -7.14; Si 4.36 1.73 5.90; W 2.09 2.57 6.86; W -0.18 -3.42 6.86; Si 2.09 0.00 7.39; W -2.45 2.57 6.85; Si -4.72 1.73 5.89; Si 4.36 -0.84 6.37; Si -2.45 0.00 7.38; W -4.03 0.68 -6.62; Si -1.77 1.55 -7.59; Si -4.72 -0.84 6.37; Si 2.78 1.55 -7.59; W 5.05 0.68 -6.63; W -1.78 -1.04 -8.12; W -0.18 0.86 8.35; Si -1.77 4.10 -7.14; Si -4.05 -1.89 -7.14; Si -6.31 -0.17 -5.65; Si 2.09 -2.58 7.87; Si -0.18 3.41 7.87; Si -2.45 -2.57 7.87; W 2.76 -1.03 -8.12; Si 0.50 -4.44 -7.58; Si 0.51 2.39 -8.61; Si -0.17 -1.73 8.84; Si 0.46 -0.19 -9.10; W 4.36 0.86 8.36; Si -1.76 -3.60 -8.62; W 0.49 4.95 -8.12; W -4.72 0.86 8.35; Si 2.07 1.72 9.30; Si -2.47 1.72 9.30; Si -4.03 2.39 -8.61; Si 6.63 0.00 7.39; Si -4.09 -0.19 -9.09; W 0.56 -2.75 -9.57; Si 4.37 -1.73 8.84; W 2.13 -0.86 9.82; W -2.42 -0.86 9.82; Si -4.71 -1.73 8.84; Si -1.84 0.71 -9.98; Si -0.20 -4.26 9.30; W -1.72 3.24 -9.57; Si 2.70 0.71 -9.98; Si 5.00 -0.19 -9.09; W 2.83 3.24 -9.57; Si -0.16 -0.04 10.73; Si -0.21 2.60 10.45; Si -1.65 -2.00 -10.60; W -0.15 5.13 9.82; Si 2.90 -2.00 -10.60; Si 2.06 -3.38 10.45; W 0.30 1.49 -11.09; Si -2.48 -3.38 10.45; Si 0.43 -5.27 -9.98; Si 0.62 3.99 -10.60; Si 1.01 -0.93 -11.47; W -0.26 -2.60 11.27; Si 4.38 -0.04 10.73; Si -4.71 -0.04 10.73; Si -2.10 0.97 11.67; W 2.01 3.39 11.27; Si 2.44 0.97 11.67; W -4.24 1.49 -11.09; W -2.53 3.39 11.27; Si -3.53 -0.93 -11.47; W 4.84 1.49 -11.09; Si 0.17 -5.02 11.67; Si 5.56 -0.93 -11.47"}, "run_times": ["relaxations with the learned potential PET-MAD, which propose the guest's sites, 4 runs (81 to 144 atoms): 104 to 488 s each on 16 vCPUs (AMD EPYC, Intel Xeon).", "r²SCAN relaxation, 24 runs (81 to 145 atoms): 64 to 658 s each on 8 vCPUs (AMD EPYC, Intel Xeon).", "r²SCAN single point, with a search for lower electronic states, in the DFT code, 5 runs (81 to 82 atoms): 222 to 390 s each on 8 vCPUs (AMD EPYC, Intel Xeon).", "PBEsol stresses of the perfect crystal, for its lattice, in the DFT code (3 atoms): 22 s on 16 vCPUs (AMD EPYC).", "PBEsol single point, with a search for lower electronic states, in the DFT code, 4 runs (81 to 82 atoms): 93 to 172 s each on 8 vCPUs (AMD EPYC, Intel Xeon).", "RPBE stresses of the perfect crystal, for its lattice, in the DFT code (3 atoms): 25 s on 16 vCPUs (AMD EPYC).", "RPBE single point, with a search for lower electronic states, in the DFT code, 4 runs (81 to 82 atoms): 115 to 187 s each on 8 vCPUs (AMD EPYC, Intel Xeon).", "r²SCAN single point, with a search for lower electronic states, in the DFT code, 2 runs (144 to 145 atoms): 22 to 41 s each on one H200.", "r²SCAN single point, with a search for lower electronic states, in the DFT code, 6 runs (144 to 145 atoms): 352 to 839 s each on 16 vCPUs (AMD EPYC, Intel Xeon).", "PBEsol single point, with a search for lower electronic states, in the DFT code, 2 runs (144 to 145 atoms): 189 to 259 s each on 16 vCPUs (AMD EPYC).", "RPBE single point, with a search for lower electronic states, in the DFT code, 2 runs (144 to 145 atoms): 207 to 251 s each on 16 vCPUs (AMD EPYC).", "r²SCAN single point, with a search for lower electronic states, in the DFT code, 4 runs (145 to 433 atoms): 37 to 61 s each on one H100.", "PBEsol single point, with a search for lower electronic states, in the DFT code, 4 runs (145 to 433 atoms): 24 to 32 s each on one H100.", "PBEsol single point, with a search for lower electronic states, in the DFT code, 2 runs (144 to 145 atoms): 28 to 29 s each on one H200.", "RPBE single point, with a search for lower electronic states, in the DFT code, 4 runs (145 to 433 atoms): 25 to 35 s each on one H100.", "RPBE single point, with a search for lower electronic states, in the DFT code, 2 runs (144 to 145 atoms): 25 to 30 s each on one H200.", "r²SCAN relaxation, 2 runs (433 atoms): 15 to 18 s each on one H100."]}